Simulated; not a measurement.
{"material": "amorphous Nb₀.₈Hf₀.₂O₂.₄ on InAs", "family": "amorphous insulators on silicon, germanium and other cubic channels", "design": {"channel": "InAs", "host": "Nb", "guest": "Hf", "share": 0.2, "nitrogen": 0}, "what": "one periodic stack of amorphous Nb₀.₈Hf₀.₂O₂.₄ and InAs(001), with two interfaces", "formula": "Hf9In48Nb36As40O120", "method": "A stack is periodic, with two abrupt interfaces on InAs(001), and has no native oxide, interlayer, hydrogen or fixed charge. Both of the channel's faces end in In. The insulator has just enough extra anions to take the electrons of the faces' cut bonds. The insulator was melted and quenched between the faces by the learned potential PET-MAD, with every mass set to 25 u, under restraints that keep the channel whole, its back bonds free of anions, the anions apart and the film unpolarised. Then r²SCAN relaxed it for up to about eight steps at one k-point, with the channel's inner planes held, and lined up the two sides by the potentials at their atoms. The insulator's edges are medians over 6 cells of the glass alone, which PET-MAD quenched and r²SCAN relaxed. They are from PBE0 with 1/ε∞ of exact exchange, in one snapshot of PET-MAD's zero-point and 300 K vibrations. The channel's edges are HSE06's at r²SCAN's lattice, with the valence edge raised as spin–orbit coupling raises r²SCAN's. The code is our DFT code, but for the channel's lattice and spin–orbit shift and the glass's ε∞, which are VASP's.", "check_against_measurements": {"summary": "This method failed its check, against internal photoemission from one group on 12 channels and photoemission from seven groups on silicon. Between channels, a change in the insulator's conduction edge over the channel's valence edge was 0.68 eV off (root mean square), where 0.5 was allowed and predicting no change gives 0.70. A change of insulator was 0.69 eV off for electrons, against 0.64, and 0.87 for holes, against 0.92. Without silica, both were about twice as far off as predicting no change. Against internal photoemission, the conduction edges of insulators other than silica lay 0.5 eV too low on silicon, on average, and 0.5 eV too high on germanium. Barriers for holes were 0.7 eV too high on average, and Al₂O₃'s and HfO₂'s on silicon 0.9 to 2.3 eV too high. Nine of the alloy channels weren't compared, SiGe among them. The channel's gap, which the barrier for electrons subtracts, is unchecked, as are the density, the permittivity and the bonds.", "properties": {}}, "caveats": ["The potential feels no long-range field, and it sets where the ions near the interface end up, and so the interface's dipole. Melting eight pairs again in r²SCAN moved their mean barriers by up to 0.7 eV, and the standard errors leave that out.", "A stack has a gap if r²SCAN gives it over 0.3 eV at its one k-point. The others are averaged in, and the mean is unsound if they are the majority.", "By our own rule, a cell is partly crystallised if its cations' strongest Bragg peak is over half a perfect crystal's. Glassy ones have 0.15 to 0.4 of it, and some lie between.", "The hybrid's gaps of these glasses can miss those of real films by about 2 eV either way. Silica's is 9.9 eV against a measured 8.9 (Afanas'ev and Stesmans, 2000)."], "this_stack": {"electron_barrier_ev": 2.218, "hole_barrier_ev": 2.685, "r2scan_gap_at_one_k_point_ev": 1.26}, "mean_of_all_stacks": {"electron_barrier_ev": 2.033, "hole_barrier_ev": 2.87, "percent_with_a_gap": 100.0}, "partly_crystallised": false, "strongest_bragg_peak_of_the_cations": 0.281, "mean_atom_of_the_channel_faces": {"bonds_to_insulator_anions": 2.562, "bonds_to_insulator_cations": 0.062, "bonds_along_the_face": 0.0, "share_with_under_four_bonds": 0.0}, "largest_force_left_ev_angstrom": 0.283, "quench_ps": 13.8, "structure_from_learned_potential": {"lattice_angstrom": [[12.219, 0.0, 0.0], [0.0, 12.219, 0.0], [0.0, 0.0, 36.99]], "sites_fractional": [["In", 0.0416, 0.0611, 0.4157], ["In", 0.2698, 0.2835, 0.4078], ["In", 0.0094, 0.4897, 0.4226], ["In", 0.25, 0.7448, 0.4105], ["In", 0.5321, 0.0068, 0.413], ["In", 0.7257, 0.2498, 0.4069], ["In", 0.4828, 0.5101, 0.4126], ["In", 0.7266, 0.7274, 0.4107], ["As", 0.1239, 0.3898, 0.3694], ["As", 0.3843, 0.1255, 0.3751], ["As", 0.1208, 0.8869, 0.3779], ["As", 0.3759, 0.6341, 0.3666], ["As", 0.6137, 0.3891, 0.3694], ["As", 0.8797, 0.1365, 0.3731], ["As", 0.6376, 0.8777, 0.3683], ["As", 0.8785, 0.6135, 0.3775], ["In", 0.0039, 0.2569, 0.33], ["In", 0.2537, 0.0029, 0.3324], ["In", 0.9967, 0.7504, 0.3335], ["In", 0.2521, 0.5043, 0.3284], ["In", 0.5002, 0.2492, 0.3301], ["In", 0.7612, 0.0083, 0.3296], ["In", 0.5069, 0.7581, 0.3285], ["In", 0.7543, 0.5023, 0.3303], ["As", 0.125, 0.125, 0.289], ["As", 0.375, 0.375, 0.289], ["As", 0.125, 0.625, 0.289], ["As", 0.375, 0.875, 0.289], ["As", 0.625, 0.125, 0.289], ["As", 0.875, 0.375, 0.289], ["As", 0.625, 0.625, 0.289], ["As", 0.875, 0.875, 0.289], ["In", 0.0, 0.0, 0.2477], ["In", 0.25, 0.25, 0.2477], ["In", 0.0, 0.5, 0.2477], ["In", 0.25, 0.75, 0.2477], ["In", 0.5, 0.0, 0.2477], ["In", 0.75, 0.25, 0.2477], ["In", 0.5, 0.5, 0.2477], ["In", 0.75, 0.75, 0.2477], ["As", 0.125, 0.375, 0.2065], ["As", 0.375, 0.125, 0.2065], ["As", 0.125, 0.875, 0.2065], ["As", 0.375, 0.625, 0.2065], ["As", 0.625, 0.375, 0.2065], ["As", 0.875, 0.125, 0.2065], ["As", 0.625, 0.875, 0.2065], ["As", 0.875, 0.625, 0.2065], ["In", 0.0, 0.25, 0.1652], ["In", 0.25, 0.0, 0.1652], ["In", 0.0, 0.75, 0.1652], ["In", 0.25, 0.5, 0.1652], ["In", 0.5, 0.25, 0.1652], ["In", 0.75, 0.0, 0.1652], ["In", 0.5, 0.75, 0.1652], ["In", 0.75, 0.5, 0.1652], ["As", 0.125, 0.125, 0.1239], ["As", 0.375, 0.375, 0.1239], ["As", 0.125, 0.625, 0.1239], ["As", 0.375, 0.875, 0.1239], ["As", 0.625, 0.125, 0.1239], ["As", 0.875, 0.375, 0.1239], ["As", 0.625, 0.625, 0.1239], ["As", 0.875, 0.875, 0.1239], ["In", 0.9998, 0.0029, 0.0825], ["In", 0.2387, 0.2608, 0.0825], ["In", 0.9869, 0.5102, 0.0826], ["In", 0.2416, 0.7645, 0.0819], ["In", 0.4927, 0.0035, 0.082], ["In", 0.7473, 0.2548, 0.0832], ["In", 0.4937, 0.5063, 0.0838], ["In", 0.7451, 0.7534, 0.082], ["As", 0.1017, 0.3764, 0.0421], ["As", 0.3538, 0.1289, 0.0404], ["As", 0.1253, 0.8964, 0.0354], ["As", 0.3666, 0.6326, 0.0443], ["As", 0.6237, 0.3872, 0.0425], ["As", 0.8696, 0.1255, 0.0433], ["As", 0.6103, 0.8692, 0.0427], ["As", 0.8635, 0.6294, 0.0381], ["In", 0.9714, 0.2595, 0.9979], ["In", 0.2217, 0.0486, 0.9865], ["In", 0.986, 0.7699, 0.9999], ["In", 0.2043, 0.5345, 0.0103], ["In", 0.5045, 0.2399, 0.0081], ["In", 0.7385, 0.9973, 0.0048], ["In", 0.4941, 0.7324, 0.9964], ["In", 0.7484, 0.4926, 0.9922], ["O", 0.1729, 0.721, 0.5784], ["O", 0.7106, 0.1243, 0.7468], ["O", 0.2563, 0.2469, 0.8232], ["O", 0.4263, 0.9564, 0.9008], ["O", 0.5886, 0.2893, 0.742], ["O", 0.9868, 0.6783, 0.5323], ["O", 0.2573, 0.0998, 0.7608], ["O", 0.9896, 0.1114, 0.4663], ["O", 0.5381, 0.4207, 0.8616], ["O", 0.4017, 0.6107, 0.8789], ["O", 0.7056, 0.8818, 0.7391], ["Nb", 0.1186, 0.0171, 0.7621], ["Hf", 0.5279, 0.0278, 0.5629], ["O", 0.7688, 0.7826, 0.5959], ["O", 0.0828, 0.1158, 0.8061], ["O", 0.5075, 0.5121, 0.93], ["Nb", 0.6711, 0.7406, 0.5572], ["O", 0.1237, 0.8851, 0.7275], ["O", 0.0117, 0.9249, 0.8531], ["Nb", 0.1015, 0.2638, 0.8324], ["O", 0.9147, 0.504, 0.7156], ["O", 0.3977, 0.6023, 0.4716], ["O", 0.5942, 0.0377, 0.5149], ["O", 0.5721, 0.3917, 0.6134], ["O", 0.057, 0.1772, 0.6451], ["Nb", 0.7925, 0.9917, 0.7556], ["O", 0.2105, 0.9045, 0.8759], ["O", 0.8598, 0.3677, 0.9746], ["O", 0.1273, 0.4091, 0.854], ["Nb", 0.8008, 0.2432, 0.8523], ["O", 0.7595, 0.2652, 0.9075], ["O", 0.7861, 0.5118, 0.6217], ["O", 0.3572, 0.8073, 0.4492], ["Nb", 0.0165, 0.0629, 0.6111], ["O", 0.5618, 0.7571, 0.5119], ["O", 0.9421, 0.186, 0.5875], ["O", 0.4913, 0.0705, 0.7824], ["O", 0.8492, 0.3855, 0.8642], ["O", 0.0385, 0.3227, 0.7215], ["Nb", 0.7534, 0.7664, 0.9455], ["O", 0.7528, 0.4895, 0.9345], ["Nb", 0.7342, 0.9243, 0.6119], ["Hf", 0.6277, 0.2282, 0.6116], ["O", 0.6501, 0.4572, 0.5391], ["O", 0.7999, 0.1943, 0.5232], ["O", 0.6597, 0.2412, 0.8333], ["O", 0.6543, 0.6888, 0.9748], ["O", 0.4528, 0.2555, 0.8061], ["O", 0.9785, 0.2828, 0.9275], ["Nb", 0.9406, 0.4005, 0.7548], ["O", 0.982, 0.1913, 0.8627], ["Nb", 0.6741, 0.1921, 0.9416], ["O", 0.6316, 0.2117, 0.6667], ["Nb", 0.6955, 0.8951, 0.4857], ["O", 0.7498, 0.3134, 0.5857], ["O", 0.3898, 0.1854, 0.8834], ["Hf", 0.7984, 0.8019, 0.6983], ["Hf", 0.5957, 0.1938, 0.7855], ["O", 0.0924, 0.6301, 0.9806], ["O", 0.9868, 0.5524, 0.4737], ["O", 0.2143, 0.6015, 0.5107], ["O", 0.0301, 0.74, 0.7991], ["O", 0.5858, 0.2743, 0.5061], ["O", 0.558, 0.4572, 0.4589], ["O", 0.9778, 0.5096, 0.9145], ["O", 0.1808, 0.0132, 0.9295], ["O", 0.9581, 0.9882, 0.774], ["O", 0.2037, 0.5851, 0.9111], ["Nb", 0.6846, 0.747, 0.8548], ["O", 0.8227, 0.8615, 0.9794], ["O", 0.787, 0.8451, 0.8946], ["O", 0.1631, 0.1788, 0.4339], ["O", 0.5757, 0.086, 0.9809], ["O", 0.5878, 0.6509, 0.8363], ["Nb", 0.3484, 0.5412, 0.9347], ["Hf", 0.6785, 0.1552, 0.4863], ["O", 0.8924, 0.4392, 0.5427], ["Nb", 0.5394, 0.5576, 0.8827], ["O", 0.3633, 0.0879, 0.9491], ["O", 0.7672, 0.6461, 0.6815], ["O", 0.0803, 0.9667, 0.6467], ["O", 0.3271, 0.0371, 0.8381], ["O", 0.7169, 0.407, 0.6895], ["O", 0.9349, 0.3845, 0.6571], ["O", 0.6032, 0.0916, 0.9087], ["O", 0.7442, 0.2989, 0.4606], ["O", 0.0955, 0.1628, 0.9707], ["O", 0.5565, 0.8912, 0.456], ["O", 0.1943, 0.1138, 0.5065], ["O", 0.9867, 0.332, 0.4463], ["O", 0.8522, 0.7297, 0.747], ["O", 0.058, 0.0768, 0.7169], ["Nb", 0.3114, 0.0563, 0.8921], ["Nb", 0.8891, 0.5603, 0.5116], ["Hf", 0.1412, 0.8067, 0.834], ["O", 0.1742, 0.1723, 0.8856], ["O", 0.6161, 0.1401, 0.4338], ["Hf", 0.9347, 0.0452, 0.8258], ["O", 0.6377, 0.905, 0.9361], ["O", 0.3308, 0.4571, 0.8258], ["O", 0.2088, 0.6561, 0.8364], ["O", 0.796, 0.074, 0.8693], ["O", 0.8747, 0.9613, 0.7101], ["O", 0.8102, 0.714, 0.8286], ["Nb", 0.656, 0.4043, 0.4895], ["Nb", 0.0755, 0.9039, 0.9042], ["O", 0.95, 0.7991, 0.6796], ["O", 0.6613, 0.6742, 0.8995], ["O", 0.3806, 0.6692, 0.9581], ["O", 0.0564, 0.8196, 0.9471], ["Nb", 0.6996, 0.2593, 0.7086], ["O", 0.7665, 0.0163, 0.4699], ["Nb", 0.6957, 0.9715, 0.8888], ["O", 0.0147, 0.2696, 0.5232], ["O", 0.1198, 0.0315, 0.575], ["Nb", 0.0265, 0.9291, 0.6928], ["O", 0.8446, 0.1995, 0.6908], ["O", 0.0327, 0.3319, 0.7941], ["O", 0.1766, 0.9093, 0.7942], ["O", 0.7832, 0.116, 0.9644], ["O", 0.7686, 0.7866, 0.4603], ["Nb", 0.9026, 0.675, 0.789], ["O", 0.5688, 0.6727, 0.4302], ["O", 0.7739, 0.5151, 0.4812], ["O", 0.7699, 0.6529, 0.5351], ["Nb", 0.4809, 0.7344, 0.4674], ["Nb", 0.065, 0.2398, 0.4754], ["O", 0.2994, 0.4546, 0.9714], ["O", 0.5903, 0.8862, 0.5845], ["Nb", 0.219, 0.0031, 0.536], ["Hf", 0.3988, 0.3293, 0.8544], ["Nb", 0.1348, 0.7177, 0.534], ["O", 0.741, 0.8726, 0.5327], ["O", 0.8144, 0.3295, 0.7506], ["O", 0.7145, 0.8933, 0.6593], ["O", 0.3239, 0.4187, 0.8937], ["O", 0.1827, 0.3852, 0.4773], ["O", 0.1768, 0.5949, 0.4337], ["O", 0.8555, 0.1905, 0.8095], ["Nb", 0.3529, 0.1249, 0.7993], ["O", 0.9763, 0.0257, 0.9148], ["O", 0.6783, 0.0705, 0.5979], ["Nb", 0.9791, 0.2591, 0.6797], ["O", 0.6063, 0.6231, 0.5852], ["O", 0.885, 0.9831, 0.6104], ["O", 0.3427, 0.4233, 0.4321], ["Nb", 0.8683, 0.4066, 0.9184], ["O", 0.5867, 0.297, 0.9625], ["Nb", 0.2373, 0.5201, 0.858], ["Nb", 0.6682, 0.4779, 0.5892], ["Nb", 0.8824, 0.2774, 0.5526], ["O", 0.6207, 0.8929, 0.8532], ["O", 0.8798, 0.6871, 0.9425], ["Nb", 0.8199, 0.5061, 0.6731], ["Nb", 0.2534, 0.5143, 0.4688], ["Hf", 0.0545, 0.6488, 0.9275], ["O", 0.9217, 0.5242, 0.7884], ["O", 0.4369, 0.8875, 0.9782], ["O", 0.1705, 0.8672, 0.5161], ["O", 0.0611, 0.7508, 0.8836], ["O", 0.7852, 0.9758, 0.8055], ["O", 0.3667, 0.9978, 0.5498], ["Nb", 0.4884, 0.991, 0.9485], ["O", 0.5006, 0.1711, 0.5863], ["Nb", 0.0577, 0.156, 0.9181]]}, "structure_after_r2scan": {"lattice_angstrom": [[12.219, 0.0, 0.0], [0.0, 12.219, 0.0], [0.0, 0.0, 36.99]], "sites_fractional": [["In", 0.0407, 0.0513, 0.4183], ["In", 0.2646, 0.2769, 0.4087], ["In", 0.0107, 0.5036, 0.4213], ["In", 0.2613, 0.7433, 0.4112], ["In", 0.5212, 0.9858, 0.4147], ["In", 0.728, 0.2286, 0.4054], ["In", 0.4934, 0.4984, 0.4147], ["In", 0.7298, 0.7277, 0.4061], ["As", 0.1254, 0.3916, 0.3699], ["As", 0.3806, 0.1185, 0.3769], ["As", 0.1238, 0.8816, 0.3794], ["As", 0.3808, 0.6229, 0.3683], ["As", 0.6173, 0.3768, 0.3705], ["As", 0.8844, 0.1236, 0.372], ["As", 0.6306, 0.8744, 0.3667], ["As", 0.8799, 0.6127, 0.3743], ["In", 0.0035, 0.2565, 0.3311], ["In", 0.2511, 0.0012, 0.3329], ["In", 0.9988, 0.751, 0.3331], ["In", 0.2524, 0.5034, 0.3285], ["In", 0.4957, 0.2444, 0.3309], ["In", 0.758, 0.005, 0.3293], ["In", 0.5007, 0.7509, 0.3285], ["In", 0.7502, 0.497, 0.3303], ["As", 0.125, 0.125, 0.289], ["As", 0.375, 0.375, 0.289], ["As", 0.125, 0.625, 0.289], ["As", 0.375, 0.875, 0.289], ["As", 0.625, 0.125, 0.289], ["As", 0.875, 0.375, 0.289], ["As", 0.625, 0.625, 0.289], ["As", 0.875, 0.875, 0.289], ["In", 0.0, 0.0, 0.2477], ["In", 0.25, 0.25, 0.2477], ["In", 0.0, 0.5, 0.2477], ["In", 0.25, 0.75, 0.2477], ["In", 0.5, 0.0, 0.2477], ["In", 0.75, 0.25, 0.2477], ["In", 0.5, 0.5, 0.2477], ["In", 0.75, 0.75, 0.2477], ["As", 0.125, 0.375, 0.2065], ["As", 0.375, 0.125, 0.2065], ["As", 0.125, 0.875, 0.2065], ["As", 0.375, 0.625, 0.2065], ["As", 0.625, 0.375, 0.2065], ["As", 0.875, 0.125, 0.2065], ["As", 0.625, 0.875, 0.2065], ["As", 0.875, 0.625, 0.2065], ["In", 0.0, 0.25, 0.1652], ["In", 0.25, 0.0, 0.1652], ["In", 0.0, 0.75, 0.1652], ["In", 0.25, 0.5, 0.1652], ["In", 0.5, 0.25, 0.1652], ["In", 0.75, 0.0, 0.1652], ["In", 0.5, 0.75, 0.1652], ["In", 0.75, 0.5, 0.1652], ["As", 0.125, 0.125, 0.1239], ["As", 0.375, 0.375, 0.1239], ["As", 0.125, 0.625, 0.1239], ["As", 0.375, 0.875, 0.1239], ["As", 0.625, 0.125, 0.1239], ["As", 0.875, 0.375, 0.1239], ["As", 0.625, 0.625, 0.1239], ["As", 0.875, 0.875, 0.1239], ["In", 0.0012, 0.002, 0.0817], ["In", 0.2441, 0.2548, 0.0823], ["In", 0.9908, 0.5052, 0.0822], ["In", 0.2434, 0.7624, 0.0818], ["In", 0.4983, 0.9975, 0.0816], ["In", 0.7498, 0.2533, 0.0823], ["In", 0.4978, 0.5017, 0.0836], ["In", 0.7512, 0.7473, 0.0819], ["As", 0.1042, 0.3679, 0.0423], ["As", 0.3606, 0.1228, 0.0399], ["As", 0.1299, 0.8925, 0.0354], ["As", 0.3688, 0.6279, 0.0452], ["As", 0.6274, 0.3863, 0.0406], ["As", 0.8729, 0.1256, 0.0417], ["As", 0.6149, 0.8607, 0.0424], ["As", 0.8656, 0.6199, 0.0375], ["In", 0.9771, 0.2579, 0.9952], ["In", 0.2301, 0.0408, 0.9873], ["In", 0.9963, 0.7562, 0.0014], ["In", 0.2119, 0.5227, 0.0114], ["In", 0.5107, 0.2347, 0.0074], ["In", 0.7466, 0.9869, 0.0053], ["In", 0.5009, 0.7204, 0.9972], ["In", 0.744, 0.4926, 0.9884], ["O", 0.2112, 0.6332, 0.5888], ["O", 0.7169, 0.0961, 0.7499], ["O", 0.2665, 0.2319, 0.8246], ["O", 0.4349, 0.9421, 0.9008], ["O", 0.6007, 0.2655, 0.7432], ["O", 0.0181, 0.6006, 0.5453], ["O", 0.2629, 0.0865, 0.7616], ["O", 0.9746, 0.1249, 0.4641], ["O", 0.5492, 0.403, 0.8638], ["O", 0.4123, 0.592, 0.8812], ["O", 0.7216, 0.8536, 0.7384], ["Nb", 0.1292, 0.9991, 0.7626], ["Hf", 0.5497, 0.9942, 0.565], ["O", 0.8028, 0.7549, 0.5911], ["O", 0.0933, 0.0976, 0.8087], ["O", 0.5158, 0.4936, 0.9327], ["Nb", 0.6938, 0.7156, 0.5544], ["O", 0.1406, 0.8713, 0.7278], ["O", 0.0234, 0.9099, 0.8551], ["Nb", 0.1115, 0.2436, 0.8352], ["O", 0.9418, 0.4761, 0.717], ["O", 0.3969, 0.6025, 0.4665], ["O", 0.61, 0.0103, 0.5167], ["O", 0.6089, 0.363, 0.6143], ["O", 0.059, 0.1495, 0.6428], ["Nb", 0.8053, 0.9654, 0.755], ["O", 0.2207, 0.8863, 0.8787], ["O", 0.8612, 0.3679, 0.9738], ["O", 0.1374, 0.3923, 0.8558], ["Nb", 0.8113, 0.225, 0.8527], ["O", 0.7711, 0.2465, 0.9072], ["O", 0.8159, 0.4799, 0.6251], ["O", 0.3793, 0.8106, 0.4451], ["Nb", 0.0362, 0.0397, 0.6077], ["O", 0.5833, 0.7335, 0.5104], ["O", 0.977, 0.1549, 0.5755], ["O", 0.4936, 0.0509, 0.7845], ["O", 0.8597, 0.3674, 0.8633], ["O", 0.0522, 0.2852, 0.7259], ["Nb", 0.7618, 0.7528, 0.9464], ["O", 0.7533, 0.4745, 0.9298], ["Nb", 0.7601, 0.8894, 0.6109], ["Hf", 0.6412, 0.1961, 0.6142], ["O", 0.6512, 0.4138, 0.5407], ["O", 0.7975, 0.1808, 0.522], ["O", 0.6705, 0.2208, 0.8333], ["O", 0.663, 0.6684, 0.9753], ["O", 0.4616, 0.2384, 0.8071], ["O", 0.9835, 0.2691, 0.9313], ["Nb", 0.9569, 0.3756, 0.7561], ["O", 0.9893, 0.1762, 0.8655], ["Nb", 0.6807, 0.1757, 0.9408], ["O", 0.6451, 0.1812, 0.6695], ["Nb", 0.715, 0.875, 0.4844], ["O", 0.7724, 0.2641, 0.5897], ["O", 0.3988, 0.168, 0.8831], ["Hf", 0.8207, 0.7692, 0.6991], ["Hf", 0.6017, 0.1714, 0.7867], ["O", 0.099, 0.6164, 0.9812], ["O", 0.9835, 0.5546, 0.4738], ["O", 0.2417, 0.5376, 0.5148], ["O", 0.0372, 0.7229, 0.8041], ["O", 0.5758, 0.2462, 0.5012], ["O", 0.5722, 0.4606, 0.4626], ["O", 0.9828, 0.4966, 0.9134], ["O", 0.1869, 0.0028, 0.9303], ["O", 0.9713, 0.978, 0.7732], ["O", 0.211, 0.5678, 0.9125], ["Nb", 0.6897, 0.7284, 0.855], ["O", 0.8285, 0.8481, 0.9799], ["O", 0.7955, 0.8272, 0.8952], ["O", 0.147, 0.1818, 0.4339], ["O", 0.5819, 0.0753, 0.9806], ["O", 0.5913, 0.6336, 0.8378], ["Nb", 0.3564, 0.5255, 0.9362], ["Hf", 0.6782, 0.1302, 0.4841], ["O", 0.8656, 0.4192, 0.5568], ["Nb", 0.5502, 0.5393, 0.8859], ["O", 0.3702, 0.0743, 0.9488], ["O", 0.791, 0.6129, 0.6841], ["O", 0.0943, 0.9414, 0.6458], ["O", 0.3279, 0.0197, 0.8389], ["O", 0.7325, 0.3781, 0.6912], ["O", 0.946, 0.3376, 0.6641], ["O", 0.6113, 0.0746, 0.9081], ["O", 0.7411, 0.2701, 0.459], ["O", 0.1052, 0.1539, 0.9715], ["O", 0.5723, 0.8759, 0.4571], ["O", 0.2377, 0.0133, 0.5027], ["O", 0.9537, 0.3403, 0.433], ["O", 0.8733, 0.7053, 0.7485], ["O", 0.0675, 0.059, 0.7137], ["Nb", 0.3192, 0.0399, 0.8929], ["Nb", 0.9008, 0.5283, 0.515], ["Hf", 0.1533, 0.7893, 0.8364], ["O", 0.1819, 0.1606, 0.8867], ["O", 0.6158, 0.1156, 0.432], ["Hf", 0.9438, 0.0251, 0.8263], ["O", 0.6448, 0.8885, 0.9364], ["O", 0.3401, 0.4405, 0.8273], ["O", 0.2208, 0.6402, 0.8384], ["O", 0.8058, 0.0532, 0.8687], ["O", 0.8922, 0.9312, 0.7104], ["O", 0.8136, 0.6853, 0.8291], ["Nb", 0.6563, 0.3747, 0.4903], ["Nb", 0.0836, 0.8897, 0.906], ["O", 0.9728, 0.7702, 0.6801], ["O", 0.6664, 0.6603, 0.9004], ["O", 0.3891, 0.6538, 0.9588], ["O", 0.0623, 0.8052, 0.9483], ["Nb", 0.7136, 0.2327, 0.7107], ["O", 0.7781, 0.0003, 0.4684], ["Nb", 0.7051, 0.9534, 0.8893], ["O", 0.9929, 0.3072, 0.514], ["O", 0.1472, 0.9975, 0.5758], ["Nb", 0.0426, 0.9049, 0.6916], ["O", 0.8552, 0.159, 0.6969], ["O", 0.0453, 0.3117, 0.7969], ["O", 0.1829, 0.894, 0.7951], ["O", 0.7891, 0.0969, 0.9626], ["O", 0.7839, 0.7715, 0.4561], ["Nb", 0.9152, 0.6507, 0.7916], ["O", 0.579, 0.6637, 0.4284], ["O", 0.7996, 0.4483, 0.488], ["O", 0.7974, 0.6373, 0.5255], ["Nb", 0.4948, 0.725, 0.4657], ["Nb", 0.0333, 0.2643, 0.4658], ["O", 0.3078, 0.4397, 0.9733], ["O", 0.6186, 0.8445, 0.5824], ["Nb", 0.249, 0.9352, 0.5411], ["Hf", 0.4099, 0.3144, 0.8556], ["Nb", 0.165, 0.6422, 0.5453], ["O", 0.7663, 0.849, 0.5305], ["O", 0.8285, 0.3072, 0.752], ["O", 0.7394, 0.8509, 0.6576], ["O", 0.333, 0.4006, 0.8952], ["O", 0.1601, 0.3821, 0.4638], ["O", 0.1832, 0.6006, 0.4362], ["O", 0.8673, 0.168, 0.8105], ["Nb", 0.3578, 0.1098, 0.8009], ["O", 0.9845, 0.012, 0.917], ["O", 0.6887, 0.0318, 0.6019], ["Nb", 0.9938, 0.2109, 0.6858], ["O", 0.6571, 0.5899, 0.5815], ["O", 0.9029, 0.9622, 0.6091], ["O", 0.3532, 0.4082, 0.4342], ["Nb", 0.8735, 0.3929, 0.9175], ["O", 0.5954, 0.2831, 0.9613], ["Nb", 0.2465, 0.5023, 0.8599], ["Nb", 0.711, 0.4376, 0.5872], ["Nb", 0.8884, 0.2555, 0.5511], ["O", 0.6302, 0.8768, 0.8534], ["O", 0.8861, 0.6711, 0.9431], ["Nb", 0.842, 0.4716, 0.675], ["Nb", 0.2586, 0.5016, 0.4655], ["Hf", 0.0614, 0.6325, 0.9283], ["O", 0.9399, 0.5022, 0.7897], ["O", 0.4443, 0.8743, 0.978], ["O", 0.1998, 0.7906, 0.5295], ["O", 0.0715, 0.736, 0.885], ["O", 0.8033, 0.9428, 0.8047], ["O", 0.3958, 0.9415, 0.557], ["Nb", 0.4962, 0.9783, 0.9488], ["O", 0.5198, 0.141, 0.5857], ["Nb", 0.0659, 0.1424, 0.9195]]}, "definitions": "The barrier for holes is the channel's valence edge less the insulator's, and that for electrons is the insulator's conduction edge less the channel's. By our own rule, the glass's valence edge passes over one filled level for every 20 anions, which in oxides usually puts it 0.2 to 0.7 eV under the highest, and with nitrogen can put it further. Its conduction edge passes over up to as many empty levels that are spread over fewer than ten atoms.", "run_times": ["r²SCAN and HSE06 on the channel's crystal in our DFT code (8 atoms): 52 s on 16 vCPUs (AMD EPYC).", "melt, quench and vibrations of the glass with PET-MAD, 6 runs (102 atoms): 2,470 to 2,648 s each on 4 vCPUs (AMD EPYC).", "r²SCAN relaxation of the glass in our DFT code, 6 runs (102 atoms): 309 to 752 s each on 16 vCPUs (AMD EPYC, Intel Xeon).", "levels of the glass in our DFT code, once with HSE06 and twice with dielectric-dependent PBE0, 6 runs (102 atoms): 361 to 757 s each on 16 vCPUs (AMD EPYC, Intel Xeon).", "melt and quench of the insulator on the channel with PET-MAD, 10 runs (253 atoms): 1,070 to 1,550 s each on 16 vCPUs (AMD EPYC).", "r²SCAN relaxation of the stack in our DFT code, 10 runs (253 atoms): 475 to 1,030 s each on 16 vCPUs (AMD EPYC, Intel Xeon)."]}